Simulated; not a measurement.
{"formula": "Na3Ca2AuO6", "space_group": "C2/m", "property": "band gap", "method": {"name": "HSE06, without phonons or spin–orbit coupling, but for the values that name the coupling", "program": "dft", "known_error": "In our one test on a compound with trivalent Cu, Ag or Au, the mixed-valent AgO, HSE06's gap was a few tenths of an eV narrower than the measured one, though it often overstates other metals' gaps between d levels."}, "notes": ["If this gap lies between the filled and the empty d levels of Au, excitations within that shell can absorb light far below it.", "The change that spin–orbit coupling makes to the gap is from HSE06 made self-consistent with it.", "Coordinates of k are in the reciprocal axes of the conventional cell."], "values": {"band_gap_eV": 3.28, "gap_type": "indirect", "valence_top_at": "zone-boundary point k = (0.5, 0.5, −0.5)", "conduction_bottom_at": "zone-boundary point k = (0, 1, 0.5)", "least_direct_gap_eV": 3.33, "least_direct_gap_at": "zone-boundary point k = (0, 1, 0.5)", "band_gap_with_spin_orbit_eV": 3.32, "least_direct_gap_with_spin_orbit_eV": 3.36}, "structure": {"cell": {"a": 5.703, "b": 9.881, "c": 5.781, "beta": 109.22}, "sites": [["Na", "2a", 0, 0, 0], ["Na", "4g", 0, 0.3431, 0], ["Ca", "4h", 0, 0.1673, 0.5], ["Au", "2d", 0, 0.5, 0.5], ["O", "4i", 0.2731, 0, 0.7104], ["O", "8j", 0.2195, 0.3525, 0.718]], "relaxed_in": "r²SCAN", "starting_structure": "a calculated one from the Alexandria database"}, "ground_state": {"method": "r²SCAN", "program": "dft", "energy_above_hull_meV_per_atom": 0, "band_gap_eV": 2.04, "band_gap_with_spin_orbit_eV": 2.07, "magnetic_order": "none"}, "notes_on_the_results": {"notes": ["In hindsight, the test on AgO probably shows no error of HSE06's."]}, "run_times": {"this_property": ["HSE06 single point with band energies, 2 runs (12 atoms): 6 s (3×3×3 k-mesh, bands at 3 k-points) and 18 s (4×4×4 k-mesh, bands at 2 k-points) on 16 vCPUs.", "HSE06+SOC single point with band energies (12 atoms, 3×3×3 k-mesh, bands at 3 k-points): 35 s on 16 vCPUs (AMD EPYC).", "Together these used 16 vCPU-minutes."]}}